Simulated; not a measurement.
{"formula": "Pd9Sb2Te", "space_group": "P4/mmm", "property": "plasma frequency and Fermi velocity", "method": {"name": "r²SCAN", "program": "The DFT code and BoltzTraP2 26.3.1", "known_error": "In our tests on 28 metals, its plasma frequencies missed the measured ones by 13% in the median and were mostly too high, most of all in the magnets Fe and FeSn, at 1.7 and 2.6 times the measured."}, "notes": ["BoltzTraP2 interpolated the bands from 1683 irreducible k-points. The sums over the Fermi surface are at 300 K, without spin–orbit coupling. The plasma frequency is Drude's, unscreened. All electrons are taken to have one mean free path λ, which isn't calculated. Correlations that make electrons heavier are left out."], "structure": {"cell": {"a": 4.022, "c": 12.254}, "sites": [["Pd", "1a", 0, 0, 0], ["Pd", "2e", 0, 0.5, 0.5], ["Pd", "2g", 0, 0, 0.3392], ["Pd", "4i", 0, 0.5, 0.1759], ["Sb", "2h", 0.5, 0.5, 0.3313], ["Te", "1c", 0.5, 0.5, 0]], "relaxed_in": "r²SCAN", "starting_structure": "a calculated one from the Alexandria database"}, "values": {"plasma_frequency_eV": 3.36, "rms_fermi_velocity_1e5_m_per_s": 3.24, "resistivity_times_mean_free_path_1e-16_ohm_m2": 15.8, "lowest_plasma_frequency_eV": 3.35, "highest_plasma_frequency_eV": 3.38, "resistivity_times_mean_free_path_along_best_axis_1e-16_ohm_m2": 15.7, "resistivity_times_mean_free_path_along_worst_axis_1e-16_ohm_m2": 16.0}, "ground_state": {"method": "r²SCAN", "program": "dft", "energy_above_hull_meV_per_atom": 90, "magnetic_order": "none"}, "notes_on_the_results": {"notes": ["The plasma frequency is 3.35 eV in the ab plane and 3.38 along c, with a root mean square of 3.36. On their own k-mesh, these sums have 0.68 states per eV and atom at the Fermi level.", "The resistivity times λ is 15.7 × 10⁻¹⁶ Ω m² in the ab plane and 16.0 along c, with a harmonic mean of 15.8."]}, "run_times": {"this_property": ["r²SCAN single point with band energies (12 atoms, 256 k-points, bands at 50 k-points): 52 s on 4 vCPUs (Intel Xeon).", "r²SCAN single point with band energies, 10 runs (12 atoms, 256 k-points): from 7 s (bands at 115 k-points) to 47 s (bands at 320 k-points) on 16 vCPUs, summing to 4.4 min.", "BoltzTraP2, band interpolation and Boltzmann transport, 5 runs (12 atoms, 11 bands): from 4 s (50 irreducible k-points) to 21 s (1,683 irreducible k-points) on 4 vCPUs (AMD EPYC), summing to 39 s.", "Together these used 76 vCPU-minutes."]}}